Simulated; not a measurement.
{"formula": "La2Ni3Sb4", "space_group": "P-4m2", "property": "Mössbauer parameters", "of": {"nucleus": "121Sb"}, "method": {"name": "r²SCAN", "program": "dft", "known_error": "In our tests its isomer shifts missed 16 measured ones by 0.5 mm/s on average, and its quadrupole couplings missed 83 measured ones of various elements, three of them Sb's, by 10% in the median."}, "notes": ["The parameters are for atoms at rest. Velocities are for the γ ray of 37.13 keV. The coupling is eQVzz, for the ground level's tabulated quadrupole moment Q of −543 mb (Stone, IAEA, INDC(NDS)-0833, 2021). A site's number counts its element's sites in the structure's order.", "The isomer shift is against InSb, from the density at the nucleus by a straight line that is fitted to the measured shifts of 16 sites. In our tests that line put InSb itself at +0.47 mm/s, and not at zero. How well it ranks similar crystals hasn't been tested.", "Spin–orbit coupling is left out, which can move the gradients at and beside Sb. In our tests it moved some heavy elements' by next to nothing, and Bi's in Bi₂Se₃ by over half."], "values": {"sites": {"Sb1": {"isomer_shift_mm_per_s": 0.61, "quadrupole_coupling_mm_per_s": -10.92, "Vzz_1e21_V_per_m2": 24.9, "asymmetry": 0.34, "Vzz_axis": "along c"}, "Sb2": {"isomer_shift_mm_per_s": 1.59, "quadrupole_coupling_mm_per_s": -9.31, "Vzz_1e21_V_per_m2": 21.2, "asymmetry": 0.16, "Vzz_axis": "along c"}}, "mean_isomer_shift_mm_per_s": 1.1}, "structure": {"cell": {"a": 4.397, "c": 10.47}, "sites": [["La", "2g", 0, 0.5, 0.2565], ["Ni", "1a", 0, 0, 0], ["Ni", "1b", 0.5, 0.5, 0], ["Ni", "1c", 0.5, 0.5, 0.5], ["Sb", "2g", 0, 0.5, 0.607], ["Sb", "2g", 0, 0.5, 0.8868]], "relaxed_in": "r²SCAN", "starting_structure": "a guess, made by putting other elements into a known structure and scaling its cell"}, "ground_state": {"method": "r²SCAN", "program": "dft", "energy_above_hull_meV_per_atom": 36, "magnetic_order": "none"}, "notes_on_the_results": {"notes": ["By Löwdin's projections, Sb1's valence shell holds 1.61 s and 3.60 p electrons, of which the p orbital along the axis of Vzz holds 1.03 electrons, and the two across it 1.29 each on average; Sb2's valence shell holds 1.57 s and 3.65 p electrons, of which the p orbital along the axis of Vzz holds 1.07 electrons, and the two across it 1.29 each on average. These counts move charge from anions to cations, so they compare only between sites with like neighbours, and to about 0.03 electron. In our tests such counts followed large changes of a gradient, but not always those of about 10%. In a few test crystals an s electron was worth about −19 mm/s of shift, and a p electron +1."]}, "run_times": {"this_property": ["r²SCAN single point with electric field gradients (9 atoms, 1,960 k-points): 45 s on 16 vCPUs (AMD EPYC).", "r²SCAN single point with electric field gradients (9 atoms, 968 k-points): 96 s on 4 vCPUs (AMD EPYC).", "r²SCAN single point (9 atoms, 432 k-points): 51 s on 4 vCPUs (AMD EPYC).", "Together these used 22 vCPU-minutes."]}}